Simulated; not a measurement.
{"formula": "Nb2MoRh", "space_group": "P4/mmm", "property": "surface energy and work function", "of": {"face": "(0 0 1)", "terminations": ["Rh, with Nb at 1.61 Å beneath it as cut", "Nb, with Mo at 1.54 Å beneath it as cut"]}, "method": {"name": "r²SCAN on a slab", "program": "dft", "known_error": "In our r²SCAN tests, work functions were 0.2 eV too low on average and up to 0.7 (37 faces of 16 crystals), and five elements' mean surface energies within 21% of measurement; compounds' are untested."}, "notes": ["The surface stress is rough: in our test on one face of a metal, it went from 0.8 to 1.9 N/m with the mesh and the thickness.", "The cut breaks 38.6 Nb–Rh (2.79 Å), 9.7 Mo–Rh (3.15 Å) and 9.7 Nb–Nb (3.22 Å) bonds per nm², for the two new faces together.", "The slab's two sides differ, so its energy and stress are their means, and any pair of numbers is in the order of the terminations.", "The slab is bare and stoichiometric. A learned potential (PET-OMat) chose its cut and starting positions, from which r²SCAN relaxed it, with its middle held. A reconstruction may have been missed, and no other thickness was tried."], "values": {"mean_surface_energy_J_per_m2": 2.27, "work_function_eV": [4.26, 3.79], "mean_tensile_surface_stress_averaged_over_directions_N_per_m": 1.6, "outer_atoms_move_out_from_slab_middle_A": [{"Rh": -0.23}, {"Nb": -0.1}]}, "structure": {"cell": {"a": 3.217, "c": 6.308}, "sites": [["Nb", "2g", 0, 0, 0.2444], ["Mo", "1c", 0.5, 0.5, 0], ["Rh", "1d", 0.5, 0.5, 0.5]], "relaxed_in": "r²SCAN", "starting_structure": "a calculated one from the Alexandria database", "slab": {"atoms": 8, "thickness_A": 12.6, "surface_cell": {"a": 3.22, "b": 3.22, "gamma": 90.0}}}, "ground_state": {"method": "r²SCAN", "program": "dft", "energy_above_hull_meV_per_atom": 25, "magnetic_order": "none"}, "notes_on_the_results": {"notes": ["Another cut of this face gives 2.31 J/m²."]}, "run_times": {"this_property": ["The learned potential PET-OMat, first guess at the structure, which DFT may not use (4 atoms): 12 s on 4 vCPUs (AMD EPYC).", "The learned potential PET-OMat, screening and relaxations of candidate slabs, 3 runs (at most 112 atoms): from 27 s (1 face) to 2.0 min (14 faces) on 16 vCPUs, summing to 3.1 min.", "r²SCAN relaxation in a fixed cell (8 atoms, 144 k-points, cell with vacuum, 4 steps): 34 s on 4 vCPUs (Intel Xeon).", "r²SCAN relaxation in a fixed cell, 6 runs (cell with vacuum): from 17 s (16 atoms, 64 k-points, 5 steps) to 76 s (40 atoms, 36 k-points, 6 steps) on 16 vCPUs, summing to 4.9 min.", "r²SCAN single point, 7 runs: from 17 s (4 atoms, 3,179 k-points) to 48 s (8 atoms, 1,785 k-points) on 4 vCPUs (Intel Xeon), summing to 4.0 min.", "r²SCAN single point, 7 runs: from 10 s (8 atoms, 1,701 k-points) to 1.7 min (40 atoms, 72 k-points, cell with vacuum) on 16 vCPUs, summing to 5.8 min.", "Together these used 4.0 vCPU-hours.", "These runs were for 7 cuts of its faces together."]}}